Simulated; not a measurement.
{"material": "amorphous Si₂₀Ge₁₄Se₅₀S₁₆", "nominal_atomic_percent": {"Ge": 14.0, "S": 16.0, "Se": 50.0, "Si": 20.0}, "how_its_cells_were_made": "A learned potential (a NEP) cooled 6 melts of about 100 atoms (starting temperature 1200 K) at 0.7 K/ps, under 0.3 GPa, and another, PET-MAD, annealed them. VASP, in r²SCAN+rVV10 without spin, then relaxed each glass's atoms and volume at 0 K. The melts were cooled under a load, which was chosen to bring six trial glasses near their measured densities. So fast a quench leaves more disorder than a real glass has, and the composition may really crystallise or unmix.", "cell": "Number 1 of 6. One cell's values scatter about the glass's.", "atoms_in_the_cell": {"Ge": 14, "S": 16, "Se": 50, "Si": 20}, "structure": {"method": "A learned potential's quench, last relaxed in r²SCAN+rVV10 by our DFT code.", "cubic_cell_side_angstrom": 14.783, "positions_angstrom": {"Ge": [[4.05, 4.87, 2.55], [1.6, 11.34, 6.12], [7.33, 9.01, 6.47], [13.69, 13.24, 6.25], [10.88, 14.75, 4.81], [4.22, 2.08, 14.72], [3.06, 3.18, 8.08], [10.24, 4.01, 13.68], [5.45, 7.17, 0.19], [9.9, 8.1, 5.19], [10.71, 14.14, 1.87], [13.51, 11.17, 8.97], [12.13, 3.73, 6.55], [5.4, 11.8, 6.75]], "S": [[5.23, 8.27, 6.46], [0.92, 13.36, 7.13], [2.77, 7.66, 8.5], [2.42, 13.63, 3.79], [5.37, 14.48, 2.78], [12.29, 4.34, 14.54], [3.63, 6.73, 1.39], [8.67, 3.78, 0.47], [3.26, 12.63, 0.56], [2.8, 6.22, 11.75], [7.54, 3.27, 11.08], [7.1, 2.11, 7.64], [14.62, 3.67, 11.84], [2.0, 4.83, 6.98], [5.97, 5.62, 13.45], [13.01, 0.39, 5.39]], "Se": [[11.46, 12.8, 12.51], [10.51, 1.45, 2.98], [14.73, 12.49, 10.49], [14.23, 7.96, 4.44], [7.4, 11.02, 7.74], [5.71, 0.33, 14.15], [5.13, 14.11, 6.47], [9.19, 14.42, 6.43], [5.04, 5.2, 4.67], [10.48, 12.68, 3.72], [1.78, 1.97, 9.69], [10.83, 6.63, 3.65], [2.33, 1.27, 1.13], [8.82, 7.34, 7.18], [12.05, 6.19, 7.14], [5.21, 0.6, 10.23], [1.91, 4.24, 3.34], [5.11, 12.06, 12.34], [4.68, 9.09, 13.83], [14.77, 9.7, 7.53], [11.23, 9.82, 6.19], [7.53, 7.16, 1.3], [9.42, 6.04, 12.82], [14.76, 6.51, 9.52], [10.53, 1.9, 12.63], [14.22, 6.93, 13.36], [9.13, 13.94, 0.1], [5.5, 3.31, 1.52], [1.54, 9.29, 11.39], [3.63, 11.15, 8.22], [13.53, 4.29, 4.47], [10.79, 10.69, 0.89], [4.85, 4.3, 9.17], [11.78, 5.18, 10.89], [8.36, 10.65, 12.86], [12.04, 12.6, 7.8], [4.97, 11.17, 4.52], [12.92, 13.87, 1.02], [6.88, 11.26, 1.17], [3.58, 3.18, 12.73], [2.38, 14.4, 12.31], [10.44, 2.57, 8.92], [5.38, 8.68, 10.34], [14.04, 11.6, 4.47], [8.08, 9.32, 4.25], [8.67, 14.64, 10.11], [12.41, 9.78, 10.51], [13.85, 3.04, 8.3], [3.52, 2.01, 6.07], [14.07, 10.89, 13.9]], "Si": [[4.41, 8.95, 8.28], [6.23, 2.53, 9.55], [6.27, 10.71, 13.83], [12.69, 6.27, 5.0], [4.48, 13.41, 4.39], [3.39, 14.24, 1.98], [13.2, 11.47, 11.86], [4.09, 13.61, 13.62], [13.8, 4.48, 10.0], [3.36, 1.41, 11.27], [8.87, 11.65, 0.08], [12.25, 12.11, 14.54], [13.4, 9.7, 5.61], [0.82, 7.11, 11.57], [13.18, 4.99, 12.7], [7.87, 5.6, 14.43], [9.23, 1.98, 10.79], [3.09, 4.12, 5.29], [8.91, 1.08, 8.17], [3.22, 7.95, 10.58]]}}, "density": {"method": "The volume that VASP's r²SCAN+rVV10 gave after the learned potential's quench.", "known_error": "It was about 4% under the measured density in 32 chalcogenide glasses and films.", "g_per_cm3": 3.1}, "thermal_conductivity": {"method": "Calculated by the harmonic theory of Allen and Feldman, in r²SCAN+rVV10 without spin, by our plane-wave PAW DFT code. That relaxed the cell's atoms again at its volume, to 0.003 eV/Å, and found its force constants by perturbation theory, at 300 eV and Γ. They were interpolated to 4×4×4 wavevectors, with the long-ranged forces of the Born charges. A mode's diffusivity sums its couplings to the others by the heat flux, and we gave that sum's delta function a Gaussian's standard deviation of 0.55 meV, which is four spacings of the lower half of the modes. The modes have Bose–Einstein statistics, and the structure is frozen at every temperature. Anharmonicity, the long free paths of sound waves, any electrons' heat and a film's interfaces are left out.", "known_error": "It usually reads low, and it failed its check on changes. For about 35 chalcogenide glasses and films at room temperature, it gave a median of about 0.75 of the measured value, and 0.6 to 1.15 for eight in ten. Most bulk selenides read about 0.7, as did Ge₂Sb₂Te₅, the best-measured film, while one laboratory's films and two Te-rich glasses mostly read high. It followed the changes among bulk Ge–Ga–Se glasses, but among like tellurides it did worse than assuming none. Other temperatures are unchecked, and many such glasses soften or crystallise below 600 K.", "at_300_k_w_per_m_k": 0.137, "along_x_y_and_z_at_300_k_w_per_m_k": [0.133, 0.113, 0.164], "by_temperature_w_per_m_k": {"100 K": 0.116, "150 K": 0.126, "200 K": 0.132, "250 K": 0.135, "300 K": 0.137, "400 K": 0.139, "500 K": 0.14, "600 K": 0.141}}, "dielectric_response": {"method": "Perturbation theory in r²SCAN+rVV10 by our DFT code, on one shifted k-point, with the ions' part from the harmonic modes at Γ. One soft mode can dominate that part in a cell.", "known_error": "These weren't checked against measurements, and defect levels in a quenched cell's gap can inflate them. In 99 chalcogenide cells the electronic constant was a median 6% above that of a method in VASP, and the static one 9%.", "electronic_dielectric_constant": 4.4, "static_dielectric_constant": 6.07, "mean_born_charges_e": {"Ge": 2.22, "S": -1.32, "Se": -1.09, "Si": 2.21}}, "run_times": ["r²SCAN+rVV10 relaxation, perturbation theory with a field and Allen–Feldman sums in our DFT code (100 atoms): 978 s on 16 vCPUs (AMD EPYC)."]}